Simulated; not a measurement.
{"formula": "Sc5Rh4Si10", "space_group": "P4/mbm", "property": "phonon spectrum", "method": {"name": "harmonic phonons by finite displacements in r²SCAN", "program": "Our DFT code for the forces and phonopy 4.13 for the interpolation, with our own scripts for the force constants and sums", "known_error": "In our tests of r²SCAN, 11 of 136 crystals with a measured structure had an imaginary mode, and in 7 crystals whose lowest mode was at 20i to 73i cm⁻¹, VASP's lay within 9 cm⁻¹ of it."}, "notes": ["The force constants are from frozen waves at 7 distinct wavevectors, on a superlattice that is at least 16 Å across.", "The electrons are smeared by 0.15 eV, which weakens any anomaly that comes from the Fermi surface.", "The zone's boundary is listed only where a wave doubles the cell.", "In a metal an imaginary mode can depend on the functional: in our test on a compound without moments, one of about 70i cm⁻¹ in r²SCAN was a real 75 in PBEsol.", "The k-points can move a metal's low modes far: in our tests a denser mesh raised one by half in one metal, and made a large imaginary one real in another.", "The dispersion's lines are in the reciprocal axes of the conventional cell, and run from Γ up to the wave that doubles the primitive cell. A point with * is interpolated, which is least sure for the lowest branches, and can make a real mode imaginary. Only the lowest and the highest modes are listed, and … stands for the rest.", "A negative frequency is an imaginary one."], "caution": "Some of these results are doubtful; see the notes after them.", "values": {"has_imaginary_modes": true, "most_imaginary_frequency_cm-1": -59, "most_imaginary_at": "Z", "highest_frequency_cm-1": 491, "optical_frequencies_at_gamma_cm-1": [59, 76, 76, 79, 79, 89, 90, 96, 99, 100, 100, 103, 103, 104, 104, 109, 109, 120, 120, 124, 124, 128, 130, 131, 133, 137, 142, 142, 142, 150, 150, 151, 152, 152, 152, 154, 156, 159, 159, 161, 161, 166, 166, 166, 168, 168, 168, 178, 178, 184, 184, 197, 197, 201, 201, 204, 206, 207, 207, 210, 211, 211, 212, 216, 216, 216, 216, 223, 242, 242, 246, 289, 289, 291, 295, 318, 320, 320, 323, 325, 328, 334, 334, 337, 337, 356, 356, 356, 357, 358, 359, 359, 359, 389, 402, 402, 413, 413, 414, 414, 414, 416, 418, 423, 423, 429, 430, 430, 431, 490, 491], "frequencies_at_zone_boundary_cm-1": {"Z": [-59, -59, -45, 63, 65, 65, 85, 89, 92, 102, 102, 115, 115, 119, 120, 127, 128, 129, 129, 135, 136, 138, 140, 140, 141, 141, 148, 150, 154, 154, 155, 155, 157, 157, 160, 160, 160, 161, 161, 162, 165, 167, 167, 169, 173, 173, 175, 175, 177, 177, 181, 182, 188, 189, 189, 191, 195, 195, 197, 201, 201, 207, 209, 209, 210, 223, 223, 224, 224, 225, 234, 236, 236, 236, 237, 238, 258, 263, 318, 318, 324, 324, 324, 324, 324, 328, 347, 348, 352, 352, 354, 356, 357, 357, 357, 357, 382, 382, 383, 383, 412, 414, 415, 417, 417, 432, 443, 443, 451, 451, 453, 453, 491, 491], "R": [-54, -54, -28, -28, 67, 67, 91, 91, 103, 103, 112, 112, 123, 123, 125, 125, 128, 128, 130, 130, 134, 134, 139, 139, 140, 140, 141, 141, 154, 154, 154, 154, 158, 158, 160, 160, 161, 161, 162, 162, 163, 163, 170, 170, 172, 172, 173, 173, 176, 176, 182, 182, 185, 185, 197, 197, 197, 197, 201, 201, 204, 204, 208, 208, 214, 214, 224, 224, 230, 230, 230, 230, 238, 238, 238, 238, 260, 260, 320, 320, 321, 321, 324, 324, 326, 326, 348, 348, 352, 352, 356, 356, 357, 357, 357, 357, 382, 382, 383, 383, 412, 412, 416, 416, 424, 424, 445, 445, 448, 448, 453, 453, 490, 490], "A": [-51, -51, -27, -27, 69, 69, 92, 92, 111, 111, 113, 113, 120, 120, 125, 125, 128, 128, 133, 133, 135, 135, 138, 138, 139, 139, 140, 140, 149, 149, 154, 154, 156, 156, 159, 159, 160, 160, 160, 160, 164, 164, 170, 170, 170, 170, 172, 172, 176, 176, 183, 183, 185, 185, 198, 198, 199, 199, 202, 202, 203, 203, 204, 204, 221, 221, 225, 225, 226, 226, 231, 231, 234, 234, 236, 236, 261, 261, 320, 320, 323, 323, 325, 325, 325, 325, 349, 349, 350, 350, 357, 357, 358, 358, 358, 358, 381, 381, 384, 384, 411, 411, 416, 416, 425, 425, 444, 444, 448, 448, 454, 454, 491, 491], "X": [39, 39, 52, 52, 80, 80, 83, 83, 85, 85, 86, 86, 100, 100, 106, 106, 109, 109, 115, 115, 122, 122, 124, 124, 125, 125, 129, 129, 136, 136, 141, 141, 147, 147, 148, 148, 150, 150, 153, 153, 159, 159, 164, 164, 164, 164, 166, 166, 172, 172, 177, 177, 186, 186, 194, 194, 200, 200, 204, 204, 207, 207, 210, 210, 212, 212, 213, 213, 216, 216, 236, 236, 246, 246, 289, 289, 293, 293, 320, 320, 321, 321, 326, 326, 335, 335, 336, 336, 355, 355, 357, 357, 358, 358, 359, 359, 395, 395, 408, 408, 414, 414, 414, 414, 417, 417, 423, 423, 429, 429, 430, 430, 490, 490], "M": [47, 47, 67, 67, 67, 67, 79, 79, 92, 92, 95, 95, 100, 100, 107, 107, 114, 114, 121, 121, 124, 124, 125, 125, 126, 126, 127, 127, 133, 133, 142, 142, 143, 143, 149, 149, 150, 150, 150, 150, 156, 156, 157, 157, 162, 162, 166, 166, 167, 167, 176, 176, 181, 181, 199, 199, 200, 200, 203, 203, 207, 207, 208, 208, 211, 211, 213, 213, 225, 225, 240, 240, 240, 240, 289, 289, 293, 293, 320, 320, 322, 322, 327, 327, 330, 330, 339, 339, 355, 355, 358, 358, 359, 359, 359, 359, 401, 401, 402, 402, 414, 414, 414, 414, 417, 417, 423, 423, 429, 429, 431, 431, 489, 489]}, "dispersion_cm-1": {"(ζ, 0, 0)": {"ζ = 0": [0, 0, 0, 59, 76, 76, 79, 79, 89, 90, 96, 99, 99, 99, 103, 103, 104, 104, 109, 109, 120, 120, "…", 429, 430, 430, 431, 490, 490], "ζ = 1/4*": [20, 27, 49, 53, 74, 77, 78, 81, 85, 86, 91, 93, 93, 99, 101, "…", 430, 430, 430, 490, 490], "ζ = 1/2": [39, 39, 52, 52, 80, 80, 83, 83, 85, 85, 86, 86, 100, 100, 106, 106, 109, 109, 115, 115, 122, 122, 124, 124, 125, 125, 129, 129, 136, 136, "…", 417, 417, 423, 423, 429, 429, 430, 430, 489, 489]}, "(ζ, ζ, 0)": {"ζ = 0": [0, 0, 0, 59, 76, 76, 79, 79, 89, 90, 96, 99, 99, 99, 103, 103, 104, 104, 109, 109, 120, 120, "…", 429, 430, 430, 431, 490, 490], "ζ = 1/4*": [28, 41, 52, 66, 71, 73, 80, 82, 83, 84, 88, 92, 94, 101, 106, "…", 429, 430, 431, 489, 490], "ζ = 1/2": [47, 47, 67, 67, 67, 67, 79, 79, 92, 92, 95, 95, 100, 100, 107, 107, 114, 114, 121, 121, 124, 124, 125, 125, 126, 126, 127, 127, 133, 133, 142, 142, "…", 417, 417, 423, 423, 429, 429, 431, 431, 489, 489]}, "(0, 0, ζ)": {"ζ = 0": [0, 0, 0, 59, 76, 76, 79, 79, 89, 90, 96, 99, 99, 99, 103, 103, 104, 104, 109, 109, 120, 120, "…", 429, 430, 430, 431, 490, 490], "ζ = 1/4*": [33, 33, 60, 63, 63, 84, 90, 90, 98, 99, 100, 108, 111, 114, 114, 117, 117, 120, 123, 124, "…", 440, 440, 444, 445, 491, 491], "ζ = 1/2": [-59, -59, -45, 63, 65, 65, 85, 89, 92, 102, 102, 115, 115, 119, 120, 127, 128, 129, 129, 135, "…", 451, 451, 453, 453, 491, 491]}}, "density_of_states": {"bin_width_cm-1": 25, "percent_of_modes": [0, 1, 2, 5, 8, 12, 15, 7, 9, 6, 1, 1, 4, 5, 7, 3, 6, 5, 1, 2], "percent_imaginary": 1.0}, "mean_frequency_cm-1": null, "zero_point_energy_meV_per_atom": null, "vibrational_entropy_J_per_K_mol_atoms": null, "isochoric_heat_capacity_J_per_K_mol_atoms": null}, "structure": {"cell": {"a": 12.341, "c": 4.044}, "sites": [["Sc", "2a", 0, 0, 0], ["Sc", "4h", 0.1137, 0.6137, 0.5], ["Sc", "4h", 0.3256, 0.8256, 0.5], ["Rh", "8i", 0.0205, 0.2458, 0], ["Si", "4g", 0.4341, 0.9341, 0], ["Si", "8i", 0.1637, 0.7992, 0], ["Si", "8j", 0.0039, 0.1537, 0.5]], "relaxed_in": "r²SCAN", "starting_structure": "a calculated one from the Materials Project"}, "ground_state": {"method": "r²SCAN", "program": "our DFT code", "energy_above_hull_meV_per_atom": 32, "magnetic_order": "none"}, "notes_on_the_results": {"notes": ["The imaginary modes weren't calculated again with more k-points, although too few can make one where the bands are steep.", "There are imaginary modes at 3 of the 7 wavevectors that were calculated. The lowest calculated mode is 59i cm⁻¹ at Z. It has 83% of its kinetic energy on Si and 10% on Sc. Si moves furthest. So the crystal, as calculated, would distort at 0 K, unless zero-point motion prevents it. Heat can make such a structure stable, which harmonic phonons can't show.", "The sums over the modes don't count as values, since they need every mode to be real. With every imaginary mode, which is 1.0% of all, taken as a real one of the same size, the sums over the zone give a mean frequency of 230 cm⁻¹, a zero-point energy of 42.8 meV per atom, and at 298 K an entropy of 27.4 and a heat capacity of 22.1 J/(K·mol of atoms). The lowest gap in the spectrum runs from 295 to 317 cm⁻¹."]}, "run_times": {"this_property": ["Our DFT code, r²SCAN single point, 112 runs: from 17 s (38 atoms, 128 k-points) to 16 min (152 atoms, 32 k-points) on 16 vCPUs, summing to 10 h.", "phonopy, phonon spectrum and thermal properties from given force constants (38 atoms): 4 s on 4 vCPUs (Intel Xeon).", "phonopy, phonon density of states from given force constants (38 atoms): 2 s on 4 vCPUs (Intel Xeon).", "phonopy, phonon dispersion from given force constants (38 atoms): 2 s on 4 vCPUs (Intel Xeon).", "Together these used 167 vCPU-hours."]}}